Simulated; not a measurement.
{"formula": "Ti3CrRu4", "space_group": "P4/mmm", "property": "altermagnetism and spin splitting", "method": {"name": "r²SCAN", "program": "dft", "known_error": "Its classing of a given order agreed with a second analysis for all 137 antiferromagnets in our tests, so it is as sure as the calculated order and structure."}, "notes": ["In the calculated order, spins are opposed in half of the Cr–Cr pairs at 3.06 Å and in all at 4.33 Å. The real crystal's pattern can be another.", "The remaining notes are on the crystal's structure and ground state.", "r²SCAN puts the magnetic metals Cr, Fe and Co too low in energy beside many of their compounds, so one that has been made can seem unstable, most of all where that element is among its competing phases.", "r²SCAN can give a metal moments that are too large, or that the real one lacks, and can choose the wrong order."], "structure": {"cell": {"a": 3.06, "c": 12.12}, "sites": [["Ti", "1a", 0, 0, 0], ["Ti", "2g", 0, 0, 0.2542], ["Cr", "1b", 0, 0, 0.5], ["Ru", "2h", 0.5, 0.5, 0.1264], ["Ru", "2h", 0.5, 0.5, 0.3769]], "relaxed_in": "r²SCAN", "starting_structure": "a calculated one from the Alexandria database"}, "values": {"is_altermagnet": false, "largest_spin_moment_within_a_sphere_μB": 2.56}, "ground_state": {"method": "r²SCAN", "program": "dft", "energy_above_hull_meV_per_atom": 51, "magnetic_order": "antiferromagnetic"}, "notes_on_the_results": {"notes": ["It isn't an altermagnet, since a translation takes one spin's atoms to the other's, which makes the two spins' bands the same at every k-point. None of the orders that were searched is one."]}}